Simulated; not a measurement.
{"formula": "CaTe2O5", "space_group": "P2_1/c", "property": "the electronic and static permittivities, Born charges and optical vibrations at Γ", "method": {"name": "the dielectric response, starting from the crystal as relaxed in PBE+D3", "program": "our DFT code", "run_in": "PBE+D3", "as_run": ["Our DFT code calculated the response to a field and the vibrations at Γ by perturbation theory in PBE+D3, for the relaxed crystal."], "by_quantity": ["birefringence: PBE+D3, of the electrons alone, at long wavelengths; in size", "refractive index: PBE+D3, of the electrons alone, at long wavelengths"], "in_general": "Perturbation theory gives the electronic permittivity and, except in most magnets, the Born charges. Where it can't take the ground state's functional, another stands in. Harmonic vibrations give the ions' part. Against measurements, r²SCAN's electronic permittivity was typically 5% off (HSE06's 2%), at worst 31% high or 66% low, and the top frequency 3%. Across 120 crystals, r²SCAN's static permittivity was typically 4% off below 20, and 21% above. Our DFT code gives the electrons' response and force constants. A repeat uses VASP. Our own scripts take slopes where runs give only forces or Berry phases, impose symmetry and sum rules, find the modes, and apply Gonze and Lee's formulas."}, "notes": ["Our DFT code calculated the response to a field and the vibrations at Γ by perturbation theory in PBE+D3, for the relaxed crystal."], "structure": {"cell": {"a": 9.418, "b": 5.688, "c": 11.107, "beta": 115.28}, "sites": [["Ca", "4e", 0.0197, 0.1985, 0.14], ["Te", "4e", 0.2665, 0.6762, 0.2252], ["Te", "4e", 0.3491, 0.1489, 0.4901], ["O", "4e", 0.1151, 0.6502, 0.5878], ["O", "4e", 0.1492, 0.4984, 0.2952], ["O", "4e", 0.1996, 0.5262, 0.847], ["O", "4e", 0.229, 0.1025, 0.6034], ["O", "4e", 0.4796, 0.6074, 0.0943]], "relaxed_in": "PBE+D3", "starting_structure": "a measured one from the Crystallography Open Database"}, "values": {"electronic_permittivity": 3.93, "static_permittivity": 13.7, "refractive_index": 1.981, "birefringence": 0.187, "lowest_optical_vibration_at_Γ_in_cm⁻¹": 55, "highest_vibration_at_Γ_without_the_longitudinal_shift_in_cm⁻¹": 762, "highest_vibration_at_Γ_with_the_longitudinal_shift_in_cm⁻¹": 763}, "notes_on_the_results": {"notes": ["Electronic permittivity ε∞, with the ions held: 3.64 along b, and from 3.76 to 4.38 in the plane of a and c, with a mean of 3.93. Well below the gap and above the vibrations, the mean gives a refractive index of 1.981, and the birefringence is 0.187.", "Born charges in e, as means over directions, with their range over an element's sites: Ca +2.71, Te +3.56 to +3.60, O −2.23 to −1.79.", "Static permittivity, with the ions free and the cell held: 10.7 along b, and from 9.64 to 20.7 in the plane of a and c, with a mean of 13.7. Of the 9.75 that the ions add to the mean, 1.08 comes from the vibration at 63 cm⁻¹ (kinetic energy 78% Te and 18% O), 0.89 from that at 251 cm⁻¹ (62% Ca, 21% O and 17% Te) and 0.82 from that at 65 cm⁻¹ (68% Te and 26% O). The lowest vibration that adds 0.1 or more is at 58 cm⁻¹ (89% Te and 10% O), and adds 0.22. The polar vibrations' mean frequency, weighted by what each adds and taken over inverse squares, is 111 cm⁻¹.", "Optical vibrations at Γ, without the longitudinal shift, run from 55 to 762 cm⁻¹, and number 93. The lowest one's kinetic energy is 81% Te and 11% O, and the highest one's 92% O. With the field that a long polar wave brings, the highest frequency in any direction is 763 cm⁻¹."]}, "run_times": {"this_calculation": ["Our DFT code, PBE+D3 DFPT Γ-point phonons, permittivity and Born charges with their ground state (32 atoms, 16 k-points, 96-point k-mesh for the field's response in a reduced basis): 12 min on 16 vCPUs (AMD EPYC)."]}}